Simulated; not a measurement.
{"formula": "BaZn2Al2", "space_group": "I4/mmm", "property": "surface energy and work function", "of": {"face": "(0 0 1)", "terminations": ["Ba, with Zn at 1.40 Å beneath it as cut", "Zn, with 2 Al at 1.52 Å beneath it as cut"]}, "method": {"name": "r²SCAN on a slab", "program": "dft", "known_error": "In our r²SCAN tests, work functions were 0.2 eV too low on average and up to 0.7 (37 faces of 16 crystals), and five elements' mean surface energies within 21% of measurement; compounds' are untested."}, "notes": ["The surface stress is rough: in our test on one face of a metal, it went from 0.8 to 1.9 N/m with the mesh and the thickness.", "The cut breaks 21.0 Ba–Al (3.64 Å), 21.0 Ba–Zn (3.39 Å) and 5.3 Zn–Zn (2.80 Å) bonds per nm², for the two new faces together.", "The slab's two sides differ, so its energy and stress are their means, and any pair of numbers is in the order of the terminations.", "The slab is bare and stoichiometric. A learned potential (PET-OMat) chose its cut and starting positions, from which r²SCAN relaxed it, with its middle held. A reconstruction may have been missed, and no other thickness was tried."], "values": {"mean_surface_energy_J_per_m2": 0.95, "work_function_eV": [2.29, 4.18], "mean_tensile_surface_stress_averaged_over_directions_N_per_m": 0.6, "outer_atoms_move_out_from_slab_middle_A": [{"Ba": -0.07}, {"Zn": -0.18}]}, "structure": {"cell": {"a": 4.362, "c": 11.664}, "sites": [["Ba", "2a", 0, 0, 0], ["Zn", "4e", 0, 0, 0.3798], ["Al", "4d", 0, 0.5, 0.25]], "relaxed_in": "r²SCAN", "starting_structure": "a calculated one from the Open Quantum Materials Database", "slab": {"atoms": 15, "thickness_A": 17.5, "surface_cell": {"a": 4.36, "b": 4.36, "gamma": 90.0}}}, "ground_state": {"method": "r²SCAN", "program": "dft", "energy_above_hull_meV_per_atom": 3, "magnetic_order": "none"}, "notes_on_the_results": {"notes": ["Another cut of this face gives 0.97 J/m²."]}, "run_times": {"this_property": ["The learned potential PET-OMat, first guess at the structure, which DFT may not use (5 atoms): 8 s on 4 vCPUs (AMD EPYC).", "The learned potential PET-OMat, screening and relaxations of candidate slabs, 3 runs (at most 112 atoms): from 25 s (1 face) to 2.2 min (13 faces) on 16 vCPUs, summing to 3.0 min.", "r²SCAN relaxation in a fixed cell, 5 runs (cell with vacuum): from 26 s (15 atoms, 81 k-points, 4 steps) to 92 s (40 atoms, 30 k-points, 4 steps) on 16 vCPUs (Intel Xeon), summing to 5.4 min.", "r²SCAN single point, 7 runs: from 23 s (10 atoms, 972 k-points) to 2.2 min (40 atoms, 63 k-points, cell with vacuum) on 16 vCPUs (Intel Xeon), summing to 6.7 min.", "r²SCAN single point, 3 runs (5 atoms): from 29 s (2,028 k-points) to 48 s (1,944 k-points) on 4 vCPUs (AMD EPYC), summing to 1.9 min.", "Together these used 4.1 vCPU-hours.", "These runs were for 5 cuts of its faces together."]}}